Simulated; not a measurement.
{"formula": "TiNb6Au", "space_group": "Amm2", "property": "Mössbauer parameters", "of": {"nucleus": "197Au"}, "method": {"name": "r²SCAN", "program": "dft", "known_error": "Those of linear gold(I) were 11 to 38% too small, and those of square-planar gold(III) up to 1.9 mm/s off, most of all where the measured one is near zero."}, "notes": ["Spin–orbit coupling is left out, which can move the gradients at and beside Au. In our tests it moved some heavy elements' by next to nothing, and Bi's in Bi₂Se₃ by over half.", "The line was fitted to shifts from −1.47 to +2.45 mm/s, so one outside that range may be further off."], "structure": {"cell": {"a": 3.343, "b": 9.213, "c": 9.19}, "sites": [["Ti", "2a", 0, 0, 0], ["Nb", "2a", 0, 0, 0.492], ["Nb", "2b", 0.5, 0, 0.242], ["Nb", "4d", 0, 0.2433, 0.2478], ["Nb", "4e", 0.5, 0.2473, 0.4968], ["Au", "2b", 0.5, 0, 0.7522]], "relaxed_in": "r²SCAN", "starting_structure": "a calculated one from the Alexandria database"}, "values": {"sites": {"Au": {"isomer_shift_mm_per_s": null, "quadrupole_splitting_mm_per_s": 2.74, "Vzz_1e21_V_per_m2": 25.8, "asymmetry": 0.05, "Vzz_axis": "along a"}}}, "ground_state": {"method": "r²SCAN", "program": "dft", "energy_above_hull_meV_per_atom": 25, "magnetic_order": "none"}, "notes_on_the_results": {"notes": ["The parameters are for atoms at rest. Velocities are for the γ ray of 77.3 keV. The splitting has the sign of eQVzz, for the ground level's tabulated quadrupole moment Q of +547 mb (Stone, IAEA, INDC(NDS)-0833, 2021).", "At Au the isomer shift comes out as +4.96 mm/s.", "By Löwdin's projections in the DFT code, Au's d orbitals hold 9.47 electrons, and dxy + dx²−y² − (dxz + dyz)/2 − dz² is −0.04, with z along the axis of Vzz. These counts move charge from anions to cations, so they compare only between sites with like neighbours, and to about 0.03 electron. A positive imbalance makes Vzz more positive, but uneven p orbitals, which aren't counted, often outweigh it.", "The isomer shift is against a source in Pt, from the density at the nucleus by a straight line that is fitted to the measured shifts of 12 sites. It misses those by nearly a fifth of their range, so the shift isn't given as a value."]}, "run_times": {"this_property": ["r²SCAN single point with electric field gradients (8 atoms, 2,754 k-points): 1.7 min on 4 vCPUs (Intel Xeon).", "r²SCAN single point with electric field gradients on a coarser k-mesh as a check (8 atoms, 1,300 k-points): 2.0 min on 4 vCPUs (Intel Xeon).", "r²SCAN single point (8 atoms, 640 k-points): 37 s on 4 vCPUs (AMD EPYC).", "Together these used 18 vCPU-minutes."]}}